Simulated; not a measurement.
{"formula": "CdSe", "space_group": "P6_3mc", "property": "large polarons", "method": {"name": "r²SCAN+rVV10, by Fröhlich's model and Feynman's solution of it, from the band masses, the Born charges and the vibrations at Γ, with the response to a field in r²SCAN", "program": "dft", "known_error": "In our tests on six simple semiconductors and halides, the electrons' coupling lay within 20% of the value that follows from measurements in five (listed by Devreese, arXiv:cond-mat/0004497) and was half of it in CuCl (whose measured phonon we took from memory), and holes, edges of d or f bands and compounds of Pb, Bi or Po weren't tested."}, "notes": ["Spin–orbit coupling is left out. Where an edge is made of the levels of Se, other than s levels, it can change that carrier's mass severalfold, and the other values change with the mass.", "Masses are in electron masses, at the polar phonons' energy from each band edge, and α is the Fröhlich coupling. The model leaves out short-range forces, which can trap a carrier whatever its α."], "caution": "Some of these results are doubtful; see the notes after them.", "values": {"electron_frohlich_coupling": 0.379, "electron_polaron_binding_meV": 9.7, "electron_polaron_mass_m_e": 0.11, "hole_frohlich_coupling": 1.02, "hole_polaron_binding_meV": 26, "hole_polaron_mass_m_e": 1.2, "mean_longitudinal_polar_phonon_meV": 26}, "structure": {"cell": {"a": 4.317, "c": 7.041}, "sites": [["Cd", "2b", "1/3", "2/3", 0], ["Se", "2b", "1/3", "2/3", 0.3759]], "relaxed_in": "r²SCAN+rVV10", "starting_structure": "a measured one from the Crystallography Open Database"}, "ground_state": {"method": "r²SCAN+rVV10", "program": "dft", "energy_above_hull_meV_per_atom": 0, "magnetic_order": "none"}, "notes_on_the_results": {"notes": ["ε∞ is 6.36 and ε₀ is 9.59, and 1/ε∞ − 1/ε₀, as a mean over directions, is 0.0529. The longitudinal polar modes that screen most lie at about 26 meV.", "Electrons, at Γ: the conductivity mass is 0.099, and α uses ⟨√m⟩² = 0.097. Summed over the polar modes, α is 0.38, and with a mean phonon of 26 meV the length √(ħ/2mω) is 39.2 Å. The polaron is bound by 9.7 meV, and its mass is 0.11.", "Holes, at Γ: the conductivity mass is 1.0, and α uses ⟨√m⟩² = 0.69, over 2 bands. Summed over the polar modes, α is 1.02, and with a mean phonon of 26 meV the length √(ħ/2mω) is 14.7 Å. The polaron is bound by 26.4 meV, and its mass is 1.2. With the band's anisotropy, the coupling adds to the polaron's mass, to first order, as α = 1.17 would in a round band. By direction and band, the masses run from about 0.097 to 1.5 or more, so one mass stands for them only roughly.", "Each band within 0.12 eV of an edge is calculated out to 0.4 Å⁻¹ from it, and interpolated smoothly between the calculated directions. The conductivity mass is from the carriers' mean squared speed in those bands, by Boltzmann's weights. Their kT is set to two fifths of the phonons' energy, so that a parabolic band's current would be carried at that energy.", "For the coupling and the range of masses, a band is taken as a parabola in each direction, which understates α and the polaron's mass where it flattens further out. Where it doesn't reach the phonons' energy, the parabola is fitted where it comes nearest to that, and is rough. In the coupling, a split-off band counts by its Boltzmann factor at 300 K, or is left out if it's over 0.04 eV away and flat in some direction. A polaron's mass is the conductivity mass times the factor that Feynman's whole solution gives for the ellipsoid that best fits its band.", "With so narrow a calculated gap, ε∞ and a light band's mass can be far off, and the polarons' values with them.", "The remaining notes are on the crystal's structure and ground state.", "At its size, the gap in r²SCAN+rVV10 is typically 20 to 40% too narrow, by our tests, and can be under half the real one."]}, "run_times": {"this_property": ["r²SCAN+rVV10 finite-difference Γ-point phonons with their ground state (4 atoms, 245 k-points): 2.6 min on 16 vCPUs (Intel Xeon).", "r²SCAN DFPT permittivity and Born charges with their ground state (4 atoms, 245 k-points, 1,568-point k-mesh for the field's response in a reduced basis): 3.5 min on 4 vCPUs (Intel Xeon).", "r²SCAN+rVV10 single point with band energies (4 atoms, 108 k-points, bands at 42 k-points): 6 s on 4 vCPUs (AMD EPYC).", "Together these used 56 vCPU-minutes."]}}